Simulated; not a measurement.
{"formula": "Ba2Cu4InGe3", "space_group": "P-4m2", "property": "Bader charges", "method": {"name": "r²SCAN, with Bader's analysis of the density", "program": "our DFT code", "known_error": "In our tests on over 100 crystals, our DFT code's and VASP's mean charges of an element differed by 0.01 e in the median, and by about 0.3 e at most, in perchlorates, where our DFT code's match a calculation with all the electrons."}, "notes": ["Sites are numbered by element in the order of the structure's list, and are given only where an element's atoms differ by 0.05 e or more.", "A Bader charge is not an oxidation state: in a salt it's usually smaller, and in an alloy it also counts how the atoms share the space.", "Our own script averages the atoms' charges, and gives any maximum of the density on a bond between two like atoms of a non-metal or metalloid to those atoms.", "Electrons between the atoms, as in an electride, count as an atom's unless the density has a maximum there."], "values": {"mean_charges_e": {"Ba": 1.22, "Cu": -0.24, "In": 0.1, "Ge": -0.53}, "charges_of_unlike_sites_e": {"Cu1": -0.13, "Cu2": -0.13, "Cu3": -0.34, "Ge1": -0.48, "Ge2": -0.56}, "mean_basin_volumes_Å3": {"Ba": 24.8, "Cu": 16.9, "In": 22.4, "Ge": 22.7}}, "structure": {"cell": {"a": 4.421, "c": 10.613}, "sites": [["Ba", "2g", 0, 0.5, 0.2382], ["Cu", "1a", 0, 0, 0], ["Cu", "1b", 0.5, 0.5, 0], ["Cu", "2g", 0, 0.5, 0.6385], ["In", "1c", 0.5, 0.5, 0.5], ["Ge", "1d", 0, 0, 0.5], ["Ge", "2g", 0, 0.5, 0.8843]], "relaxed_in": "r²SCAN", "starting_structure": "a calculated one from the Alexandria database"}, "ground_state": {"method": "r²SCAN", "program": "our DFT code", "energy_above_hull_meV_per_atom": 96, "magnetic_order": "none"}, "run_times": {"this_property": ["Our DFT code, r²SCAN single point with Bader charges (10 atoms, 432 k-points): 61 s on 4 vCPUs (AMD EPYC)."]}}